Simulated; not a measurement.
{"material": "amorphous SiO₂/largely crystalline HfO₂ with an oxide layer of Na", "family": "dipole layers between amorphous silica and largely crystalline hafnia", "design": {"dopant": "Na", "codopant": null, "share": 50}, "added_cations_1e14_per_cm2": {"Na": 7.26}, "method": "Learned potentials made this structure. NEP89 quenched the two films, and PET-MAD relaxed them, and then, with every mass set to 25 u, melted the middle of the stack at 5000 K, held it at 3200 K for 4.5 ps, cooled it to 1400 K in 9 ps and then to 100 K, and relaxed it. r²SCAN at 500 eV (PAW, Γ point, dipole correction) then relaxed it for up to 12 steps, towards 0.12 eV/Å. Atoms tagged 0 stayed where the potentials put them, and those tagged 2 moved as one body. The undoped stacks' and crystalline oxides' values were calculated beforehand in the DFT code, with the same PAW files. A threshold shift is the vacuum step of a blank, which is the same stack with a layer of HfO₂, less this stack's.", "check_against_measurements": "This method missed its check: for six elements, differences between mean shifts were 0.32 V off, where 0.25 was allowed and predicting no change gives 0.44. That supports a large change's direction, and not its size. The other quantities are unchecked. No measured shift was compared for Na.", "limits": "There is no silicon channel, gate metal or fixed charge, and the layer was put at the interface by hand. The potentials have no explicit long-range electrostatics. PET-MAD's energies favour large dipoles more than r²SCAN's do, so it probably exaggerates differences between layers. The slab's free faces can set its gap. The melt's height is fixed by an assumed volume for each oxide, which the added thickness mostly repeats.", "note": "This is one small glass. Its step scatters from glass to glass by 0.6 to 1.2 V, depending on the layer, so only the mean of many is a prediction. A state's shares are as the DFT code divides it among the atoms, and another division would give other shares.", "zero_of_the_shifts": "The blank only adds HfO₂ to HfO₂, which should shift nothing, yet its vacuum step lies 0.26 ± 0.05 V from that of the stack with no layer, for an unknown cause. So the zero of these shifts is unsure by about that much, and those from the blank were mostly more negative than the measured ones.", "threshold_shift_of_all_cells_V": {"mean": -1.595, "standard_error": 0.097, "cells": 127, "mean_from_the_stack_with_no_layer": -1.33}, "r2SCAN": {"vacuum_step_hafnia_less_silica_eV": -0.925, "slab_gap_eV": 3.302, "highest_filled_state_shares": {"O": 0.94, "Si": 0.05, "Hf": 0.0, "Na": 0.01}, "lowest_empty_state_shares": {"O": 0.45, "Si": 0.0, "Hf": 0.53, "Na": 0.01}, "threshold_shift_V": -0.77, "largest_force_left_eV_per_angstrom": 0.055, "dopants": {"Na": {"effective_coordination_number": 3.73, "oxygen_bond_angstrom": 2.347, "share_of_its_oxygens_on_Si": 0.61, "share_of_its_oxygens_on_Hf": 0.5}}, "Si_O_Si_bridges": 44, "oxygens_on_one_Si": 8, "O_O_bonds": 0}, "structure_from_the_learned_potentials": {"cell_angstrom": [10.5, 10.5, 28.0], "elements": "O O O O O Si Si O O O O O O O Si O O Si O O O Si Si Si Si O O Si O O O Si O Si O O O O O O O Si O O O Si O Si O O Si Si O O Si O Si O O Si Si O O O Si O Si O O Si O Si O O O O Hf Hf O Hf Hf O O O O O O O O Hf O O Hf Hf O Hf O Hf Hf O O O Hf O Hf Hf O Hf O Hf O O O O Hf O Hf Hf O Hf O Hf O Hf O O O O O O O O O O O O O O O Hf Hf Hf O O Na Na O Na Na Na O Na O Na Na O", "tags": "000100001100000111100001011101001111100100100110101111101101001110011110211212212211111222212122211111211222112122121222111211122212112221212112111111111111", "positions_angstrom": [[8.595, 2.858, 5.117], [7.49, 2.323, 7.428], [4.572, 2.184, 7.712], [4.518, 6.432, 11.547], [8.938, 7.068, 8.369], [7.246, 3.088, 6.019], [4.482, 1.883, 6.123], [7.182, 4.684, 6.301], [8.15, 2.676, 11.638], [5.511, 10.326, 8.597], [0.291, 10.341, 7.782], [3.583, 8.041, 5.666], [9.866, 8.601, 6.076], [5.073, 6.066, 6.23], [10.054, 2.414, 5.72], [4.468, 4.025, 12.207], [10.058, 4.62, 11.68], [5.075, 1.358, 9.017], [3.642, 0.755, 9.71], [5.875, 2.416, 5.439], [7.478, 7.368, 6.267], [3.532, 6.531, 6.27], [8.811, 2.454, 8.35], [4.388, 8.05, 11.765], [6.568, 6.095, 6.804], [8.948, 3.644, 9.402], [0.35, 9.418, 12.703], [4.57, 2.703, 13.263], [2.935, 6.519, 7.79], [3.42, 4.75, 9.797], [10.207, 0.818, 5.382], [3.209, 9.513, 6.253], [2.072, 5.324, 11.95], [10.019, 8.624, 11.55], [1.079, 9.769, 15.156], [10.353, 1.3, 13.754], [8.925, 1.108, 9.219], [2.65, 5.409, 5.456], [6.499, 6.269, 8.425], [6.087, 2.108, 10.004], [4.184, 0.282, 5.878], [2.167, 3.931, 5.997], [1.002, 5.636, 9.548], [8.343, 9.506, 7.894], [10.048, 2.59, 7.33], [7.669, 6.805, 9.457], [5.836, 1.867, 12.601], [9.527, 10.202, 8.792], [7.931, 5.935, 10.707], [0.786, 3.398, 5.293], [3.612, 5.111, 11.393], [10.446, 10.239, 14.063], [10.034, 9.392, 10.116], [4.071, 8.608, 10.23], [0.659, 5.679, 11.149], [2.064, 4.099, 7.631], [4.068, 9.722, 9.119], [3.271, 8.489, 12.746], [1.741, 9.798, 5.658], [9.542, 3.236, 10.898], [8.673, 8.107, 7.1], [3.147, 9.31, 7.855], [0.253, 7.19, 11.519], [5.873, 8.562, 12.225], [7.171, 8.998, 11.38], [3.262, 2.797, 5.592], [2.335, 5.307, 8.702], [7.157, 8.318, 9.928], [7.272, 0.116, 11.286], [6.88, 1.673, 11.41], [8.526, 8.516, 12.163], [0.245, 10.005, 6.192], [3.888, 2.747, 22.816], [0.204, 2.829, 15.765], [7.786, 6.26, 19.19], [1.447, 2.746, 22.876], [8.786, 0.758, 18.752], [2.596, 4.496, 22.451], [9.096, 7.995, 20.862], [9.129, 4.691, 18.775], [0.008, 6.245, 21.352], [9.137, 9.751, 22.812], [2.711, 3.077, 18.228], [7.791, 4.447, 17.298], [0.746, 6.311, 15.483], [2.314, 8.342, 17.555], [10.126, 0.85, 17.191], [9.136, 2.75, 22.815], [6.695, 2.748, 22.869], [2.595, 0.995, 22.45], [6.376, 0.998, 21.051], [7.674, 9.655, 18.767], [7.842, 4.497, 22.443], [4.008, 4.47, 18.729], [1.446, 9.744, 22.875], [0.009, 2.747, 21.346], [9.099, 1.004, 20.858], [0.884, 2.57, 17.573], [9.122, 1.623, 15.43], [5.102, 2.756, 19.283], [5.238, 4.557, 17.132], [0.279, 4.58, 17.603], [2.595, 7.994, 22.452], [9.975, 2.691, 19.133], [8.837, 8.012, 18.697], [5.257, 6.248, 21.342], [6.372, 4.498, 21.052], [7.843, 7.997, 22.444], [2.132, 0.739, 17.841], [0.947, 9.741, 17.167], [3.848, 0.998, 20.864], [5.122, 3.216, 14.691], [6.696, 6.248, 22.868], [3.889, 9.75, 22.822], [3.942, 7.879, 18.618], [3.847, 8.002, 20.865], [1.051, 6.501, 17.354], [7.845, 0.998, 22.442], [1.124, 0.997, 21.06], [0.011, 9.745, 21.345], [7.808, 2.956, 14.946], [6.271, 2.927, 16.307], [7.743, 1.566, 17.182], [5.258, 2.747, 21.343], [2.77, 6.014, 18.347], [10.247, 8.112, 17.226], [10.308, 6.393, 19.191], [1.122, 4.498, 21.065], [1.448, 6.245, 22.883], [3.891, 6.248, 22.819], [4.643, 9.783, 19.074], [6.696, 9.748, 22.87], [7.827, 7.46, 16.935], [10.274, 9.769, 19.182], [9.093, 4.504, 20.86], [3.844, 4.502, 20.862], [9.137, 6.247, 22.823], [5.075, 1.365, 16.93], [1.124, 7.992, 21.063], [4.004, 1.168, 18.54], [5.257, 9.748, 21.346], [6.511, 6.17, 17.624], [3.196, 1.961, 13.221], [6.373, 7.999, 21.053], [2.622, 0.052, 12.459], [6.741, 4.877, 12.11], [5.147, 6.222, 19.266], [9.135, 7.853, 15.212], [1.22, 2.879, 13.01], [1.874, 7.506, 14.004], [0.331, 2.332, 10.849], [1.666, 1.993, 9.152], [9.014, 10.058, 14.849], [6.27, 9.726, 16.979], [9.604, 4.707, 15.414], [5.172, 7.664, 17.149]]}, "structure_after_r2SCAN": {"cell_angstrom": [10.5, 10.5, 28.0], "elements": "O O O O O Si Si O O O O O O O Si O O Si O O O Si Si Si Si O O Si O O O Si O Si O O O O O O O Si O O O Si O Si O O Si Si O O Si O Si O O Si Si O O O Si O Si O O Si O Si O O O O Hf Hf O Hf Hf O O O O O O O O Hf O O Hf Hf O Hf O Hf Hf O O O Hf O Hf Hf O Hf O Hf O O O O Hf O Hf Hf O Hf O Hf O Hf O O O O O O O O O O O O O O O Hf Hf Hf O O Na Na O Na Na Na O Na O Na Na O", "tags": "000100001100000111100001011101001111100100100110101111101101001110011110211212212211111222212122211111211222112122121222111211122212112221212112111111111111", "positions_angstrom": [[8.595, 2.858, 5.117], [7.49, 2.323, 7.428], [4.572, 2.184, 7.712], [4.363, 6.557, 11.7], [8.938, 7.068, 8.369], [7.246, 3.088, 6.019], [4.482, 1.883, 6.123], [7.182, 4.684, 6.301], [8.227, 2.634, 11.592], [5.537, 10.338, 8.538], [0.291, 10.341, 7.782], [3.583, 8.041, 5.666], [9.866, 8.601, 6.076], [5.073, 6.066, 6.23], [10.054, 2.414, 5.72], [4.527, 4.032, 11.96], [10.064, 4.646, 11.668], [5.099, 1.352, 9.005], [3.678, 0.73, 9.713], [5.875, 2.416, 5.439], [7.478, 7.368, 6.267], [3.532, 6.531, 6.27], [8.811, 2.454, 8.35], [4.34, 8.185, 11.739], [6.568, 6.095, 6.804], [8.957, 3.654, 9.39], [0.22, 9.678, 12.645], [4.597, 2.838, 13.122], [2.935, 6.519, 7.79], [3.46, 4.85, 9.762], [10.207, 0.818, 5.382], [3.209, 9.513, 6.253], [2.062, 5.29, 11.92], [10.006, 8.676, 11.573], [0.918, 10.381, 14.994], [10.268, 1.766, 13.444], [8.931, 1.11, 9.22], [2.65, 5.409, 5.456], [6.499, 6.269, 8.425], [6.115, 2.086, 9.991], [4.184, 0.282, 5.878], [2.167, 3.931, 5.997], [1.005, 5.674, 9.549], [8.343, 9.506, 7.894], [10.048, 2.59, 7.33], [7.666, 6.794, 9.466], [5.91, 1.951, 12.606], [9.527, 10.202, 8.792], [7.907, 5.93, 10.727], [0.786, 3.398, 5.293], [3.612, 5.189, 11.357], [10.299, 10.725, 13.851], [10.014, 9.382, 10.108], [4.187, 8.553, 10.132], [0.663, 5.73, 11.154], [2.064, 4.099, 7.631], [4.114, 9.713, 9.08], [3.213, 8.885, 12.546], [1.741, 9.798, 5.658], [9.613, 3.244, 10.865], [8.673, 8.107, 7.1], [3.147, 9.31, 7.855], [0.278, 7.254, 11.557], [5.85, 8.598, 12.234], [7.163, 8.99, 11.396], [3.262, 2.797, 5.592], [2.335, 5.307, 8.702], [7.175, 8.315, 9.943], [7.28, 0.11, 11.298], [6.92, 1.677, 11.392], [8.512, 8.501, 12.198], [0.245, 10.005, 6.192], [3.633, 3.456, 22.531], [0.155, 3.436, 15.384], [7.553, 6.954, 18.883], [1.191, 3.455, 22.591], [8.592, 1.466, 18.459], [2.341, 5.204, 22.166], [8.841, 8.704, 20.577], [8.908, 5.376, 18.484], [-0.248, 6.954, 21.067], [8.882, 10.459, 22.527], [2.528, 3.784, 17.85], [7.56, 5.125, 17.026], [0.618, 7.015, 15.239], [2.097, 9.01, 17.284], [9.941, 1.558, 16.886], [8.881, 3.458, 22.529], [6.44, 3.456, 22.584], [2.34, 1.704, 22.164], [6.12, 1.707, 20.766], [7.465, 10.381, 18.453], [7.587, 5.206, 22.158], [3.799, 5.162, 18.423], [1.191, 10.452, 22.59], [-0.246, 3.456, 21.061], [8.843, 1.712, 20.573], [0.7, 3.266, 17.255], [9.017, 2.261, 15.077], [4.886, 3.466, 19.007], [5.019, 5.229, 16.814], [0.023, 5.247, 17.272], [2.34, 8.703, 22.167], [9.765, 3.39, 18.845], [8.58, 8.707, 18.406], [5.002, 6.956, 21.057], [6.116, 5.207, 20.767], [7.587, 8.705, 22.159], [1.924, 1.43, 17.621], [0.735, 10.424, 16.992], [3.593, 1.707, 20.579], [5.096, 3.634, 14.432], [6.44, 6.957, 22.582], [3.633, 10.459, 22.536], [3.728, 8.57, 18.335], [3.592, 8.71, 20.58], [0.834, 7.183, 17.114], [7.59, 1.707, 22.156], [0.869, 1.705, 20.775], [-0.244, 10.454, 21.06], [7.763, 3.685, 14.636], [6.178, 3.598, 16.077], [7.611, 2.268, 16.844], [5.003, 3.456, 21.058], [2.546, 6.703, 18.108], [10.02, 8.787, 16.978], [10.07, 7.066, 18.912], [0.867, 5.207, 20.78], [1.193, 6.954, 22.597], [3.636, 6.956, 22.533], [4.424, 10.469, 18.811], [6.441, 10.457, 22.585], [7.57, 8.186, 16.651], [10.053, 10.49, 18.898], [8.838, 5.212, 20.574], [3.589, 5.21, 20.577], [8.882, 6.955, 22.538], [4.95, 2.042, 16.71], [0.868, 8.7, 20.778], [3.817, 1.857, 18.257], [5.002, 10.457, 21.061], [6.276, 6.863, 17.314], [3.242, 2.068, 13.176], [6.118, 8.707, 20.768], [2.475, 0.413, 12.019], [7.006, 4.712, 12.328], [4.937, 6.917, 18.968], [8.931, 8.424, 14.928], [1.362, 3.234, 13.095], [2.003, 8.409, 14.219], [0.44, 2.404, 10.728], [1.68, 2.027, 8.983], [8.834, 10.653, 14.59], [6.091, 10.345, 16.565], [9.636, 5.348, 14.937], [4.906, 8.329, 16.837]]}, "run_times": ["melt and quench of 2 cells with the learned potential PET-MAD, 64 runs (156 atoms): 2,113 to 5,849 s each on 4 vCPUs (AMD EPYC, Intel Xeon).", "r²SCAN relaxation, 127 runs (156 atoms): 108 to 734 s each on 16 vCPUs (AMD EPYC, Intel Xeon).", "HSE06 single point, 4 runs (156 atoms): 373 to 751 s each on 16 vCPUs (AMD EPYC, Intel Xeon)."]}